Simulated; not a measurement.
{"formula": "Ba2AuSb2", "space_group": "C2/m", "property": "relaxed structure and formation energy", "method": {"name": "r²SCAN+rVV10", "program": "dft"}, "notes": ["A learned potential took the relaxation's first steps, and DFT finished it. No distortion of lower symmetry was looked for, except any that an order of spins or orbitals brings, so the crystal may be unstable against one.", "The values with spin–orbit coupling rest on a further run, with no atom moved. All the others leave it out.", "The hull is built from a list of measured and predicted phases of these elements, in the same method. Most of those were relaxed by a learned potential and then loosely by DFT, which in a few left the potential's cell as it was.", "In our tests the cohesive energies of 22 transition metals missed by 0.4 eV per atom on average, and a compound carries its elements' errors in proportion.", "The states at the Fermi level are averaged over about 0.1 eV.", "A label such as Ba1 counts that element's sites, in the structure's order.", "The formation energy is relative to bcc Ba, fcc Au and rhombohedral Sb.", "Our list of phases has no other structure of this formula, so none was compared."], "values": {"formation_energy_eV_per_atom": -1.074, "energy_above_hull_meV_per_atom": 52, "cohesive_energy_eV_per_atom": 3.84, "band_gap_eV": 0.0, "states_at_fermi_level_per_eV_per_atom": 0.05, "unenhanced_sommerfeld_coefficient_mJ_per_K2_per_mol_of_atoms": 0.12, "density_g_per_cm3": 6.95, "volume_Å3_per_atom": 34.17, "magnetic_order": "none", "formation_energy_with_spin_orbit_eV_per_atom": -1.076, "band_gap_with_spin_orbit_eV": 0.0, "states_at_fermi_level_with_spin_orbit_per_eV_per_atom": 0.05, "dimensions_of_bonding": 3, "is_polar": false, "nearest_neighbours_Å": {"Au–Sb": 2.73, "Ba–Sb": 3.49}, "neighbours": {"Ba1": "6 Sb at 3.49 to 3.70 Å, 2 Au at 3.58 Å and 1 Ba at 3.61 Å", "Ba2": "7 Sb at 3.52 to 3.75 Å and 4 Au (1 at 3.55, 2 at 3.65 and 1 at 3.78 Å)", "Au": "3 Sb at 2.73 Å and 6 Ba at 3.55 to 3.78 Å", "Sb1": "2 Au at 2.73 Å, 1 Sb at 2.87 Å and 6 Ba at 3.52 to 3.75 Å", "Sb2": "1 Au at 2.73 Å and 7 Ba at 3.49 to 3.70 Å"}, "lowest_mixture_of_other_formulas": [{"formula": "BaAuSb", "space_group": "P6_3/mmc", "share_of_atoms": 0.6, "formation_energy_eV_per_atom": -1.061, "structure_is_from": "the Materials Project"}, {"formula": "Ba5Sb4", "space_group": "Cmce", "share_of_atoms": 0.225, "formation_energy_eV_per_atom": -1.316, "structure_is_from": "the Materials Project"}, {"formula": "Ba3Sb4", "space_group": "Fdd2", "share_of_atoms": 0.175, "formation_energy_eV_per_atom": -1.104, "structure_is_by_analogy": true}], "energy_above_that_mixture_meV_per_atom": 52}, "structure": {"cell": {"a": 12.523, "b": 4.759, "c": 12.289, "beta": 111.08}, "sites": [["Ba", "4i", 0.0771, 0, 0.4012], ["Ba", "4i", 0.308, 0, 0.8537], ["Au", "4i", 0.4236, 0, 0.1838], ["Sb", "4i", 0.0544, 0, 0.9151], ["Sb", "4i", 0.3392, 0, 0.3603]], "relaxed_in": "r²SCAN+rVV10", "before_relaxation": {"source": "a calculated one from the Alexandria database", "space_group": "C2/m", "cell": {"a": 12.732, "b": 4.812, "c": 12.476, "beta": 111.3}, "sites": [["Ba", "4i", 0.0789, 0, 0.401], ["Ba", "4i", 0.3071, 0, 0.8541], ["Au", "4i", 0.4235, 0, 0.185], ["Sb", "4i", 0.0524, 0, 0.9139], ["Sb", "4i", 0.3406, 0, 0.3611]]}}, "notes_on_the_results": {"notes": ["No moments survive from a start with parallel spins.", "It has no gap, as the valence and conduction bands overlap, by at least 0.22 eV.", "With spin–orbit coupling it has no gap, as the valence and conduction bands overlap by at least 0.15 eV. Without it there is none, as they overlap by at least 0.22 eV. The two overlaps come from different k-points, so a change in them needn't all be the coupling's."], "on_the_method": {"known_error": "On compounds with a large volume per atom in our tests, it missed measured formation enthalpies by 0.06 eV per atom and volumes by 1.7% on average. Its competing phases and elements may have used any of our builds. Put on one zero, their energies agreed within 0.13 meV per atom in nine of ten, but about one magnetic run in fifty ended in another state."}}, "run_times": {"relaxation_and_ground_state": ["The learned potential PET-MAD, first guess at the structure, which DFT may not use (10 atoms): 13 s on 4 vCPUs (Intel Xeon).", "r²SCAN+rVV10 single point (10 atoms, 30 k-points, spin-polarised): 19 s on 4 vCPUs (AMD EPYC).", "r²SCAN+rVV10 single point, 3 runs (10 atoms): from 7 s (120 k-points, light settings) to 15 s (288 k-points) on 16 vCPUs (AMD EPYC), summing to 32 s.", "r²SCAN+rVV10 relaxation (10 atoms, 135 k-points, 7 steps): 25 s on 16 vCPUs (AMD EPYC).", "r²SCAN+rVV10 single point with band energies, 3 runs (10 atoms, 128 k-points): from 10 s (bands at 43 k-points) to 24 s (bands at 218 k-points) on 16 vCPUs (AMD EPYC), summing to 47 s.", "r²SCAN+rVV10 single point with density of states (10 atoms, 54 k-points, 432-point k-mesh for the density of states): 18 s on 16 vCPUs (AMD EPYC).", "r²SCAN+rVV10+SOC single point with density of states (10 atoms, 54 k-points, 432-point k-mesh for the density of states): 3.8 min on 16 vCPUs (AMD EPYC).", "r²SCAN+rVV10+SOC single point with band energies (10 atoms, 54 k-points, bands at 11 k-points): 19 s on 16 vCPUs (AMD EPYC).", "Together these used 1.7 vCPU-hours."]}}